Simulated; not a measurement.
{"formula": "Pt2MnGa", "space_group": "I4/mmm", "property": "Bader charges", "method": {"name": "r²SCAN, with Bader's analysis of the density", "program": "our DFT code", "known_error": "In our tests on over 100 crystals, our DFT code's and VASP's mean charges of an element differed by 0.01 e in the median, and by about 0.3 e at most, in perchlorates, where our DFT code's match a calculation with all the electrons."}, "notes": ["A Bader charge is not an oxidation state: in a salt it's usually smaller, and in an alloy it also counts how the atoms share the space.", "Our own script averages the atoms' charges, and gives any maximum of the density on a bond between two like atoms of a non-metal or metalloid to those atoms.", "Electrons between the atoms, as in an electride, count as an atom's unless the density has a maximum there.", "The values leave out spin–orbit coupling.", "The remaining notes are on the crystal's structure and ground state.", "r²SCAN can give a metal moments that are too large, or that the real one lacks, and can choose the wrong order."], "caution": "The crystal's structure or ground state is in some doubt; see the notes after the results.", "structure": {"cell": {"a": 4.01, "c": 7.286}, "sites": [["Pt", "4d", 0, 0.5, 0.25], ["Mn", "2a", 0, 0, 0], ["Ga", "2b", 0, 0, 0.5]], "relaxed_in": "r²SCAN", "starting_structure": "a calculated one from the Open Quantum Materials Database"}, "values": {"mean_charges_e": {"Pt": -0.86, "Mn": 0.99, "Ga": 0.72}, "mean_basin_volumes_Å3": {"Pt": 18.7, "Mn": 9.9, "Ga": 11.2}}, "ground_state": {"method": "r²SCAN", "program": "our DFT code", "energy_above_hull_meV_per_atom": 31, "magnetic_order": "ferromagnetic"}, "notes_on_the_results": {"notes": ["The remaining notes are on the crystal's structure and ground state.", "Learned potentials relaxed some other structures of this formula and put them higher, and DFT didn't calculate them, so one may still be lower."]}, "run_times": {"this_property": ["Our DFT code, r²SCAN single point with Bader charges (4 atoms, 3,456 k-points, spin-polarised): 86 s on 4 vCPUs (AMD EPYC)."]}}